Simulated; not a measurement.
{"subject": "MgZnO₂ with Ga on 6.25% of the Zn sites (1.3×10²¹ cm⁻³)", "series": ["Dopants on 6.25% of the Zn sites of MgZnO₂ (1.3×10²¹ cm⁻³)", "Ga on Zn in MgZnO₂"], "host": {"name": "MgZnO₂", "space_group": "Pmc2_1", "conventional_vectors_ang": {"a": [-3.265, 0.0, 0.0], "b": [0.0, 5.614, 0.0], "c": [0.0, 0.0, -5.153]}, "about": "Its lattice was relaxed beforehand in our DFT code, with r²SCAN. It's an ordered model of an alloy whose real crystals are usually disordered.", "conduction_edge_at": "Γ", "valence_edge_at": "Γ"}, "cell": {"about": "One neutral dopant in a periodic cell with the undoped lattice, so the dopants form an ordered array, all of them substitutional, with no pairs, clusters or compensating defects. It doesn't show whether so much can be dissolved, or how much of it would be active in a real sample. In particular, one neutral dopant can't form a negative DX centre by taking another's electron.", "formula": "Mg16Zn15O32Ga", "nearest_dopants_apart_ang": 10.0, "vectors_ang": [[6.529, 5.614, 5.153], [-6.529, -5.614, 5.153], [6.529, -5.614, -5.153]]}, "structure": {"method": "r²SCAN in VASP 6.6.1 (our patched build), on a k-mesh of 3×3×3, through Γ, with our own optimiser. PBEsol first relaxed 6 starts with no symmetry in a cell of 64 atoms: the dopant on its site, with its neighbours moved out or in, with a bond broken in either of two ways, and shaken. r²SCAN then relaxed the lowest few there, each with the symmetry that it nearly had, and the best once more with no symmetry and a bond stretched. A form with less symmetry is taken only if it's lower by about 0.03 eV. In r²SCAN, a dopant whose valence differs from the replaced atom's began with a moment, and unless one is given lost it, or was lower without it. A hybrid's own relaxation, which wasn't run, might trap a carrier that this leaves free.", "site": "Zn site, beside 4 O", "point_group": "m", "keeps_the_site's_symmetry": true, "dopant's_move_ang": 0.0, "bonds_ang": ["O 1.875", "O 1.882", "O 1.882", "O 1.889"], "the_replaced_atom's_bonds_ang": ["O 1.972", "O 1.983", "O 1.983", "O 1.991"], "atoms_near_the_dopant_ang": ["Ga 0.000 0.000 0.000", "O 0.000 1.793 0.548", "O -1.544 -0.906 0.582", "O 1.544 -0.906 0.582", "O 0.000 -0.013 -1.889", "O 0.000 -0.003 3.138", "Mg -1.643 -0.917 -2.592", "Mg 1.642 -0.917 -2.592", "Mg -1.638 -0.910 2.597", "Mg 1.638 -0.910 2.597", "Zn 0.000 1.909 -2.590", "Zn 0.000 1.888 2.611", "Mg -1.645 2.800 0.001", "Mg 1.645 2.800 0.001", "Mg -1.628 -2.834 -0.004", "Mg 1.628 -2.834 -0.004", "Zn 3.292 0.017 -0.008", "Zn -3.292 0.017 -0.008", "O 0.000 -3.721 0.590", "O -1.628 -2.771 -1.967", "O 1.628 -2.771 -1.967", "O -1.627 2.827 -1.964", "O 1.627 2.827 -1.964", "O 3.256 -0.006 -1.987", "O 3.262 1.886 0.587", "O -3.256 -0.006 -1.987", "O -3.263 1.886 0.587"]}, "lattice_strain": {"method": "r²SCAN in VASP 6.6.1 (our patched build): the doped cell's stress, less the undoped cell's and corrected for the plane waves' cutoff and the forces left on its atoms, over the host's stiffness. This is the strain that would free the cell, to first order, averaged over the dopant's orientations. It includes the free carriers' own effect. The bands below are at the undoped lattice, and the gap's further change is the undoped host's under this strain, in r²SCAN.", "known_error": "Against measured lattices, for 17 dopants in Si, Ge, diamond, GaAs, GaSb and two oxides, the median error in the strain over the dopants' density was 0.25 Å³, or 9%, with every sign right, which passed our check. In those oxides, Nb's in SrTiO₃ was 1% too large, and Sn's in In₂O₃ 37% too small. It has no layered host.", "mean_linear_strain_percent": 0.156, "by_axis_percent": {"along a": 0.126, "along b": 0.12, "along c": 0.222}, "linear_strain_over_the_dopants'_density_ang3": 1.18, "gap's_further_change_eV": -0.016}, "bands": {"method": "Each method is a self-consistent run in VASP 6.6.1 (our patched build) on the structure above, with a Gaussian smearing of 0.08 eV and no spin–orbit coupling. Our own script unfolds its orbitals by projecting them on the host's Bloch states. A doped cell's band edge is where most of the weight of the host's edge state has gone, so the dopant's own states may lie in the gap beyond it. Where the dopant splits degenerate states, an edge or valley is the mean of those that fold onto one k-point of the cell. Changes are from the same cell with no dopant, and an edge's own shift is against the mean potential at the cores of the host's atoms beyond the dopant's neighbours. A share on an atom is that of the weight within all the atoms' spheres. Carriers count as free where over half of their orbital (or 35%, if that gives a whole number of them) lies on the host's few states nearest the edge, or nearly all on its nearest dozen, and the edge itself holds some. Two filled orbitals that share one such state evenly count as one. The plane waves reach 430 eV, with the PAW files Ga_d_GW, Mg_GW, O_GW and Zn_GW. The undoped host's Fermi surface for that many carriers comes from fine k-meshes of its primitive cell, in the same method, at 0 K, and gives the rigid bands' values. The unfolded band's shift and slope at one pair of k-points then give the values with the dopant, and those with the same carriers in a uniform background in its place. Those points lie away from the array's Bragg planes, on HSE06's surface for the nearest of 0.5, 1, 2 or 3 carriers in the cell. An ordered array also slows an orbital just by mixing in the host's states that it folds nearby, as a random alloy wouldn't. So the slope is divided by that which the same mixture of up to 14 of the nearest would have in the rigid bands. The Fermi level and the edges keep the array's repulsion between those states, except among nearly level ones, whose mean is taken. The optical mass is ne²/ε₀ωp², with ωp unscreened, so a measured plasma edge lies lower by about √ε∞. It has no enhancement by phonons. None of these functionals has the carriers' dynamical screening, which narrows a real doped crystal's gap, and only the hybrid has part of their exchange. The absorption edge is the lowest vertical transition that the carriers don't block, whether or not it's allowed, with no excitons or band tails. The band that holds no carriers is taken to shift as its edge does. The array folds host states near the conduction edge onto each other, and the dopant's self-consistent potential mixes them. The scattering potential is the root-mean-square matrix element between those that first become nearly level, about 1.26 eV from the edge and 0.74 Å⁻¹ apart, times the cell's volume. Where a second band is nearly level at the same wavevector, the mean includes the element with it too, which may be zero by symmetry. In the Born approximation the rate of scattering between them goes as its square. It isn't a mobility, and says nothing of scattering between other states. It's left out where the dopant mixes them strongly with further levels.", "known_error": "The masses missed our check against measured plasma energies: for 10 pairs of host and dopant, HSE06's median error was 32%, and the meta-GGAs' 19 to 34%. In HSE06, Mo in In₂O₃ got no mass, and counts as a miss. P in Ge was within 1%, Sn in In₂O₃ about 10% too light, C in GaAs 45% too heavy, and Nb in SrTiO₃ 65% too light. Two labs' masses for Al in ZnO themselves differ by a factor of 1.8. The rise of the absorption edge, or of the Fermi level over the valence edge, missed our check: for 10 donors in oxides and GaN, HSE06's was always above the measured one, by a median of 0.24 eV, or 82%, and the meta-GGAs' by 0.23 to 0.29 eV. It had the right order in 39 of the 41 pairs of one lab's samples that differ by over 0.05 eV. The gap's narrowing by carriers missed our check: for Si in β-Ga₂O₃ and Zn in GaAs, HSE06 gave only about 12% of that inferred from measurements, and the meta-GGAs about 5%. In our tests on F in ZnO and Al in Si, a cutoff of 620 eV with finer grids moved the meta-GGAs' change of gap, Fermi level and mass by at most 1%. For Al in 54 atoms of Si, a finer k-mesh moved HSE06's by 3%, 1% and under 1%. The array's shape matters. For 147 dopants in two shapes of cell, scaled to one concentration, r²SCAN's change of gap differed by a median of 0.012 eV (28% of it), and for one in ten by over 0.04 eV, or more than its own size. Between two shapes of cell, for 120 donors and acceptors in r²SCAN, the dopant's effect on the Fermi level differed by a median of 0.006 eV (2% of its depth), and for one in ten by over 0.04 eV (9%). Its effect on the mass differed by under 4% of the mass for nine in ten.", "HSE06, a screened hybrid": {"k_mesh": "2×2×2, shifted off Γ", "spin": "It was run without spin.", "outcome": "Each dopant gives 1 free electron to the host's conduction band, or 1.3×10²¹ cm⁻³.", "undoped_gap_eV": 3.844, "gap_change_eV": -0.213, "conduction_edge": {"shift_eV": -0.257, "weight_kept_percent": 99, "on_the_dopant_percent": 3.7}, "valence_edge": {"shift_eV": -0.044, "weight_kept_percent": 92, "on_the_dopant_percent": 0.1}, "free_electrons": {"with_the_dopant": {"fermi_level_above_the_conduction_edge_eV": 1.138, "fermi_level_above_the_valence_edge_eV": 4.769, "absorption_edge's_rise_eV": 0.938, "optical_mass_in_electron_masses": 0.473, "unscreened_plasma_energy_eV": 1.97}, "undoped_in_a_uniform_background": {"gap_change_eV": -0.164, "fermi_level_above_the_conduction_edge_eV": 1.144, "absorption_edge's_rise_eV": 0.993, "optical_mass_in_electron_masses": 0.473, "unscreened_plasma_energy_eV": 1.96}, "undoped_with_rigid_bands": {"fermi_level_above_the_conduction_edge_eV": 1.103, "absorption_edge's_rise_eV": 1.116, "optical_mass_in_electron_masses": 0.488, "optical_mass_by_axis": {"along a": 0.479, "along b": 0.496, "along c": 0.488}, "unscreened_plasma_energy_eV": 1.93, "states_at_the_fermi_level_per_eV_cm3": 2.2e+21}}, "band_at_the_fermi_surface": {"slope_over_the_undoped_band's": 1.03, "with_only_the_seven_nearest_put_down_to_the_array": 1.03, "with_the_array's_own_slowing": 1.02, "weight_kept_percent": 98, "on_the_dopant_percent": 3.7, "mostly_in_its_shell": "s", "on_the_replaced_atom_when_undoped_percent": 1.9}, "scattering_potential_for_electrons_eV_ang3": 54.0}, "r²SCAN, a meta-GGA": {"k_mesh": "3×3×3, through Γ", "spin": "It was run without spin.", "outcome": "Each dopant gives 1 free electron to the host's conduction band, or 1.3×10²¹ cm⁻³.", "undoped_gap_eV": 2.658, "gap_change_eV": -0.081, "conduction_edge": {"shift_eV": -0.12, "weight_kept_percent": 99, "on_the_dopant_percent": 3.8}, "valence_edge": {"shift_eV": -0.039, "weight_kept_percent": 91, "on_the_dopant_percent": 0.1}, "free_electrons": {"with_the_dopant": {"fermi_level_above_the_conduction_edge_eV": 1.096, "fermi_level_above_the_valence_edge_eV": 3.673, "absorption_edge's_rise_eV": 1.025, "optical_mass_in_electron_masses": 0.504, "unscreened_plasma_energy_eV": 1.9}, "undoped_in_a_uniform_background": {"gap_change_eV": -0.03, "fermi_level_above_the_conduction_edge_eV": 1.101, "absorption_edge's_rise_eV": 1.082, "optical_mass_in_electron_masses": 0.504, "unscreened_plasma_energy_eV": 1.9}, "undoped_with_rigid_bands": {"fermi_level_above_the_conduction_edge_eV": 1.096, "absorption_edge's_rise_eV": 1.106, "optical_mass_in_electron_masses": 0.505, "optical_mass_by_axis": {"along a": 0.496, "along b": 0.516, "along c": 0.505}, "unscreened_plasma_energy_eV": 1.9, "states_at_the_fermi_level_per_eV_cm3": 2.3e+21}, "rigid_bands'_change_with_spin_orbit_coupling": {"fermi_level's_depth_eV": 0.0, "optical_mass_percent": 0}}, "band_at_the_fermi_surface": {"slope_over_the_undoped_band's": 1.0, "with_only_the_seven_nearest_put_down_to_the_array": 1.0, "with_the_array's_own_slowing": 0.99, "weight_kept_percent": 98, "on_the_dopant_percent": 3.8, "mostly_in_its_shell": "s", "on_the_replaced_atom_when_undoped_percent": 1.9}, "scattering_potential_for_electrons_eV_ang3": 48.0}, "TASK, a meta-GGA made for band gaps": {"k_mesh": "3×3×3, through Γ", "spin": "It was run without spin.", "outcome": "Each dopant gives 1 free electron to the host's conduction band, or 1.3×10²¹ cm⁻³.", "undoped_gap_eV": 3.779, "gap_change_eV": -0.147, "conduction_edge": {"shift_eV": -0.182, "weight_kept_percent": 99, "on_the_dopant_percent": 4.6}, "valence_edge": {"shift_eV": -0.034, "weight_kept_percent": 91, "on_the_dopant_percent": 0.0}, "free_electrons": {"with_the_dopant": {"fermi_level_above_the_conduction_edge_eV": 1.023, "fermi_level_above_the_valence_edge_eV": 4.654, "absorption_edge's_rise_eV": 0.883, "optical_mass_in_electron_masses": 0.512, "unscreened_plasma_energy_eV": 1.89}, "undoped_in_a_uniform_background": {"gap_change_eV": -0.095, "fermi_level_above_the_conduction_edge_eV": 1.032, "absorption_edge's_rise_eV": 0.945, "optical_mass_in_electron_masses": 0.511, "unscreened_plasma_energy_eV": 1.89}, "undoped_with_rigid_bands": {"fermi_level_above_the_conduction_edge_eV": 1.021, "absorption_edge's_rise_eV": 1.029, "optical_mass_in_electron_masses": 0.515, "optical_mass_by_axis": {"along a": 0.502, "along b": 0.531, "along c": 0.513}, "unscreened_plasma_energy_eV": 1.88, "states_at_the_fermi_level_per_eV_cm3": 2.3e+21}}, "band_at_the_fermi_surface": {"slope_over_the_undoped_band's": 1.01, "with_only_the_seven_nearest_put_down_to_the_array": 1.0, "with_the_array's_own_slowing": 0.99, "weight_kept_percent": 97, "on_the_dopant_percent": 5.0, "mostly_in_its_shell": "s", "on_the_replaced_atom_when_undoped_percent": 2.1}, "scattering_potential_for_electrons_eV_ang3": 58.0}, "LAK, a meta-GGA made for gaps and bonding": {"k_mesh": "3×3×3, through Γ", "spin": "It was run without spin.", "outcome": "Each dopant gives 1 free electron to the host's conduction band, or 1.3×10²¹ cm⁻³.", "undoped_gap_eV": 2.852, "gap_change_eV": -0.07, "conduction_edge": {"shift_eV": -0.108, "weight_kept_percent": 99, "on_the_dopant_percent": 4.0}, "valence_edge": {"shift_eV": -0.038, "weight_kept_percent": 91, "on_the_dopant_percent": 0.0}, "free_electrons": {"with_the_dopant": {"fermi_level_above_the_conduction_edge_eV": 1.081, "fermi_level_above_the_valence_edge_eV": 3.863, "absorption_edge's_rise_eV": 1.019, "optical_mass_in_electron_masses": 0.504, "unscreened_plasma_energy_eV": 1.9}, "undoped_in_a_uniform_background": {"gap_change_eV": -0.011, "fermi_level_above_the_conduction_edge_eV": 1.086, "absorption_edge's_rise_eV": 1.083, "optical_mass_in_electron_masses": 0.504, "unscreened_plasma_energy_eV": 1.9}, "undoped_with_rigid_bands": {"fermi_level_above_the_conduction_edge_eV": 1.084, "absorption_edge's_rise_eV": 1.092, "optical_mass_in_electron_masses": 0.505, "optical_mass_by_axis": {"along a": 0.496, "along b": 0.513, "along c": 0.505}, "unscreened_plasma_energy_eV": 1.9, "states_at_the_fermi_level_per_eV_cm3": 2.3e+21}}, "band_at_the_fermi_surface": {"slope_over_the_undoped_band's": 1.0, "with_only_the_seven_nearest_put_down_to_the_array": 1.0, "with_the_array's_own_slowing": 0.99, "weight_kept_percent": 98, "on_the_dopant_percent": 4.0, "mostly_in_its_shell": "s", "on_the_replaced_atom_when_undoped_percent": 2.0}, "scattering_potential_for_electrons_eV_ang3": 49.0}, "agreement": "The methods agree on the number of free carriers. At the undoped lattice the gap narrows in HSE06, r²SCAN, TASK and LAK. Against the rigid bands', the optical mass changes by no more than 8% in HSE06, r²SCAN, TASK and LAK."}, "run_times": ["PBEsol relaxation of a doped cell in VASP, 6 runs (64 atoms): 301 to 588 s each on 8 vCPUs (AMD EPYC, Intel Xeon).", "r²SCAN relaxation of a doped cell in VASP, 2 runs (64 atoms): 1,257 to 1,298 s each on 32 vCPUs (AMD EPYC).", "r²SCAN bands of the doped cell in VASP (64 atoms): 339 s on 32 vCPUs (AMD EPYC).", "r²SCAN bands of the undoped cell in VASP (64 atoms): 362 s on 32 vCPUs (Intel Xeon).", "r²SCAN bands of the undoped cell with carriers in a uniform background in VASP (64 atoms): 513 s on 32 vCPUs (Intel Xeon).", "TASK bands of the doped cell in VASP (64 atoms): 610 s on 32 vCPUs (AMD EPYC).", "TASK bands of the undoped cell in VASP (64 atoms): 498 s on 32 vCPUs (AMD EPYC).", "TASK bands of the undoped cell with carriers in a uniform background in VASP (64 atoms): 613 s on 32 vCPUs (AMD EPYC).", "LAK bands of the doped cell in VASP (64 atoms): 845 s on 32 vCPUs (AMD EPYC).", "LAK bands of the undoped cell in VASP (64 atoms): 369 s on 32 vCPUs (AMD EPYC).", "LAK bands of the undoped cell with carriers in a uniform background in VASP (64 atoms): 473 s on 32 vCPUs (AMD EPYC).", "HSE06 bands of the doped cell in VASP (64 atoms): 2,586 s on 32 vCPUs (AMD EPYC).", "HSE06 bands of the undoped cell in VASP (64 atoms): 3,772 s on 32 vCPUs (Intel Xeon).", "HSE06 bands of the undoped cell with carriers in a uniform background in VASP (64 atoms): 2,348 s on 32 vCPUs (AMD EPYC).", "r²SCAN stress of the doped cell in VASP (64 atoms): 1,123 s on 16 vCPUs (AMD EPYC).", "r²SCAN stress of the undoped cell in VASP (64 atoms): 757 s on 16 vCPUs (AMD EPYC)."]}